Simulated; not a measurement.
{"material": "amorphous C₄₃Si₃₁H₂₆ at 1.889 g/cm³", "nominal_atomic_percent": {"C": 43.0, "H": 26.0, "Si": 31.0}, "how_its_cells_were_made": "Learned potentials (NEPs) cooled 6 melts of about 123 atoms (starting temperature 3200 to 3900 K) at 7 to 8.5 K/ps, at the stated density. Of several coolings of each, the amorphous one of lowest energy was annealed by the learned potential PET-MAD. The amorphous ones were 6 from the NEP fitted to PBEsol. VASP, in r²SCAN+rVV10 without spin, then relaxed each glass's atoms at 0 K. Springs hindered gas molecules from forming while it was hot. The density is an input. So fast a quench leaves far more dangling bonds than a real film has, and the composition may really crystallise or unmix.", "cell": "Number 5 of 6. One cell's values scatter about the glass's.", "atoms_in_the_cell": {"C": 53, "H": 32, "Si": 38}, "structure": {"method": "A learned potential's quench, last relaxed in r²SCAN+rVV10 by our DFT code.", "cubic_cell_side_angstrom": 11.513, "positions_angstrom": {"C": [[9.41, 4.76, 7.98], [4.63, 3.3, 0.1], [4.89, 10.98, 3.33], [4.88, 10.55, 6.34], [6.44, 7.21, 7.12], [6.33, 4.15, 6.42], [2.54, 4.71, 3.52], [9.9, 10.87, 7.15], [1.53, 3.49, 7.38], [4.25, 2.29, 8.6], [3.81, 10.38, 9.26], [8.28, 2.14, 8.49], [10.09, 3.77, 6.87], [8.0, 9.44, 8.98], [2.03, 11.08, 4.87], [6.96, 5.72, 4.36], [2.47, 4.51, 9.68], [0.68, 5.47, 5.03], [2.95, 7.61, 9.97], [6.67, 1.06, 10.98], [1.52, 1.31, 9.69], [0.31, 6.33, 9.1], [8.45, 9.11, 0.56], [2.5, 8.84, 6.91], [3.32, 1.83, 2.7], [1.66, 8.27, 5.69], [0.59, 2.39, 4.65], [7.71, 4.03, 11.08], [0.93, 6.29, 7.87], [7.06, 9.0, 4.78], [10.44, 7.94, 6.3], [6.16, 7.43, 10.94], [1.87, 8.56, 2.94], [10.95, 10.5, 4.41], [5.29, 8.03, 7.93], [10.93, 0.53, 7.09], [7.11, 10.65, 8.51], [8.02, 9.46, 5.87], [3.87, 5.71, 6.87], [9.77, 7.82, 7.61], [6.57, 2.38, 2.21], [4.51, 1.58, 4.97], [3.61, 2.74, 5.41], [8.66, 6.67, 10.1], [1.97, 5.71, 4.22], [6.16, 4.74, 5.1], [4.48, 7.92, 4.84], [5.56, 1.67, 7.99], [0.51, 9.95, 9.08], [10.72, 2.85, 9.55], [7.32, 1.05, 5.99], [2.46, 0.5, 7.41], [5.46, 5.3, 9.37]], "H": [[9.36, 3.68, 6.06], [4.85, 10.5, 2.34], [1.19, 7.95, 2.34], [4.13, 10.09, 10.27], [7.59, 0.63, 11.4], [11.37, 2.58, 3.84], [8.47, 5.1, 7.52], [3.41, 4.95, 2.89], [9.15, 6.39, 11.06], [7.61, 1.16, 4.94], [2.49, 9.15, 2.27], [3.03, 8.11, 10.94], [4.55, 4.25, 0.65], [7.49, 9.03, 3.77], [8.48, 8.38, 1.37], [6.73, 5.79, 3.29], [7.52, 1.86, 2.42], [11.37, 5.49, 4.3], [5.78, 7.7, 0.41], [5.86, 0.38, 11.27], [3.45, 0.84, 0.16], [6.64, 3.34, 2.74], [8.04, 5.65, 4.52], [7.81, 9.94, 0.88], [10.71, 2.03, 10.28], [1.39, 6.14, 0.26], [9.47, 9.5, 0.42], [1.97, 2.75, 0.52], [1.15, 1.14, 10.7], [0.46, 10.16, 10.16], [10.5, 10.65, 3.43], [8.43, 4.27, 0.37]], "Si": [[1.76, 6.12, 10.32], [9.9, 9.6, 5.68], [2.71, 7.5, 4.27], [10.08, 2.11, 7.84], [0.34, 0.54, 5.28], [3.94, 7.66, 6.67], [1.11, 9.56, 4.36], [2.39, 5.1, 7.86], [7.8, 8.33, 10.49], [7.98, 8.29, 7.43], [2.37, 2.91, 3.96], [2.91, 2.3, 7.1], [0.31, 3.8, 6.0], [1.1, 3.13, 9.23], [3.23, 0.71, 9.1], [5.33, 9.93, 8.07], [0.84, 0.2, 8.31], [5.19, 1.48, 3.22], [4.49, 4.37, 5.69], [0.42, 6.96, 6.19], [8.04, 11.07, 6.83], [10.09, 9.54, 8.48], [9.97, 6.39, 8.76], [4.83, 7.16, 9.6], [3.02, 10.62, 6.4], [3.28, 2.15, 0.87], [2.27, 9.07, 8.8], [6.93, 0.91, 9.13], [8.94, 3.58, 9.49], [3.35, 0.35, 3.9], [6.42, 2.72, 0.3], [5.7, 5.51, 7.57], [5.49, 0.77, 6.3], [6.26, 7.34, 5.17], [7.03, 2.55, 7.14], [4.23, 3.82, 9.81], [7.0, 5.71, 10.44], [5.31, 9.73, 4.73]]}}, "density": {"method": "It's an input.", "g_per_cm3": 1.89}, "pressure": {"method": "The static pressure at that density, in r²SCAN+rVV10 by our DFT code.", "known_error": "It was within 1.5 GPa of VASP's in 19 films. It depends on the quench, and isn't a prediction of a deposited film's stress.", "gpa": -3.7}, "thermal_conductivity": {"method": "Calculated by the harmonic theory of Allen and Feldman, in r²SCAN+rVV10 without spin, by our plane-wave PAW DFT code. That relaxed the cell's atoms again at its volume, to 0.003 eV/Å, and found its force constants by perturbation theory, at 500 eV and the k-point (¼, ¼, ¼). They were interpolated to 4×4×4 wavevectors. The long-ranged forces of the Born charges are left out in this cell, where the filled and empty levels at that k-point, which may be a defect's, lie within 0.5 eV, and the levels there are smeared by 0.05 eV. A mode's diffusivity sums its couplings to the others by the heat flux, and we gave that sum's delta function a Gaussian's standard deviation of 1.8 meV, which is four spacings of the lower half of the modes. The modes have Bose–Einstein statistics, and the structure is frozen at every temperature. Anharmonicity, the long free paths of sound waves, any electrons' heat and a film's interfaces are left out.", "known_error": "It failed its check, and can read far too low. For 17 films of silicon nitride, silicon and carbon at room temperature, it gave a median 0.7 of the measured value, and 0.4 to 1.0 for eight in ten. It told them apart no better than one constant does. Hydrogenated silicon came out at a third of the measured value, and a bulk diamond-like carbon at under a tenth. Three carbon films read 0.8 to 1.5 at room temperature, and 0.4 to 0.9 at 100 K.", "cautions": ["Some of these results are doubtful; see the notes after them."], "at_300_k_w_per_m_k": 0.719, "along_x_y_and_z_at_300_k_w_per_m_k": [0.81, 1.08, 0.269], "by_temperature_w_per_m_k": {"100 K": 0.324, "150 K": 0.474, "200 K": 0.584, "250 K": 0.662, "300 K": 0.719, "400 K": 0.79, "500 K": 0.83, "600 K": 0.855}, "notes_on_the_results": {"cautions": ["In this cell, halving or doubling the Gaussian changes the value at 100 K by 23%."]}}, "run_times": ["r²SCAN+rVV10 relaxation, perturbation theory and Allen–Feldman sums in our DFT code (123 atoms): 705 s on 16 vCPUs (AMD EPYC)."]}